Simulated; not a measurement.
{"formula": "Ni3Cu", "space_group": "Pm-3m", "property": "vacancy", "of": {"defect": "Ni vacancy", "charge": 0}, "method": {"name": "r²SCAN supercell, relaxed in a fixed cell", "program": "dft", "known_error": "In 25 pure metals the vacancy's energy was 0.3 eV from the measured one on average and up to 1.1 eV off; no alloy or metallic compound was checked, and of magnetic compounds only two oxides, whose O vacancies were 0.3 and 0.9 eV too high."}, "notes": ["It is in a ferromagnetic supercell of 64 atoms that repeats every 9.9 Å.", "The remaining notes are on the crystal's structure and ground state.", "r²SCAN can give a metal moments that are too large, or that the real one lacks, and can choose the wrong order."], "caution": "Some of these results are doubtful; see the notes after them.", "values": {"formation_energy_with_its_atom_put_in_its_element_eV": 1.41, "the_same_with_no_atom_moved_eV": 1.46, "element_as": "ferromagnetic fcc Ni (space group Fm-3m)", "change_of_net_moment_muB": -0.3}, "structure": {"cell": {"a": 3.497}, "sites": [["Ni", "3c", 0, 0.5, 0.5], ["Cu", "1a", 0, 0, 0]], "relaxed_in": "r²SCAN", "starting_structure": "an ordered model of a disordered alloy, made by putting other elements into a structure from the Materials Project or the Crystallography Open Database and relaxing it with the learned potential PET-OMat"}, "ground_state": {"method": "r²SCAN", "program": "dft", "energy_above_hull_meV_per_atom": 54, "magnetic_order": "ferromagnetic"}, "notes_on_the_results": {"notes": ["Relaxing moves the nearest atoms: 8 Ni by under 0.01 Å on average; 4 Cu by 0.06 Å inwards on average.", "A learned potential (PET-OMat) gave DFT its first guess, and found no other low minimum by pushing the atoms around this vacancy.", "The crystal lies above a mixture that has elemental Ni, so Ni's chemical potential in it may be above the element's, which would raise the energy by as much.", "The remaining notes are on the crystal's structure and ground state.", "Another structure of this formula, one from Alexandria in space group R-3m, lies 28 meV per atom below the crystal."]}, "run_times": {"this_property": ["The learned potential PET-OMat, relaxations of a supercell with a vacancy (63 atoms, 1 defect position): 25 s on 16 vCPUs (AMD EPYC).", "r²SCAN relaxation in a fixed cell, 2 runs (3×3×3 k-mesh, spin-polarised, 4 steps): 4 s (63 atoms) and 5 s (64 atoms) on one H100 GPU.", "r²SCAN single point, 3 runs (spin-polarised): from 4 s (4 atoms, 432 k-points) to 2.0 min (63 atoms, 3×3×3 k-mesh) on 4 vCPUs (Intel Xeon), summing to 2.3 min.", "r²SCAN single point (63 atoms, 6×6×6 k-mesh, spin-polarised): 8 s on one H100 GPU.", "Together these used 16 vCPU-minutes and 18 s of an H100.", "Its runs, timed or not, include those on the perfect crystal, but not any shared ones behind its element's energy."]}}